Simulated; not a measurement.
{"formula": "YAlO3", "space_group": "Pnma", "property": "the electronic and static permittivities, Born charges and optical vibrations at Γ", "method": {"name": "the dielectric response, starting from the crystal as relaxed in PBE", "program": "our DFT code", "run_in": "PBE", "as_run": ["Our DFT code calculated the response to a field and the vibrations at Γ by perturbation theory in PBE, for the relaxed crystal."], "by_quantity": ["birefringence: PBE, of the electrons alone, at long wavelengths; in size", "refractive index: PBE, of the electrons alone, at long wavelengths"], "in_general": "Perturbation theory gives the electronic permittivity and, except in most magnets, the Born charges. Where it can't take the ground state's functional, another stands in. Harmonic vibrations give the ions' part. Against measurements, r²SCAN's electronic permittivity was typically 5% off (HSE06's 2%), at worst 31% high or 66% low, and the top frequency 3%. Across 120 crystals, r²SCAN's static permittivity was typically 4% off below 20, and 21% above. Our DFT code gives the electrons' response and force constants. A repeat uses VASP. Our own scripts take slopes where runs give only forces or Berry phases, impose symmetry and sum rules, find the modes, and apply Gonze and Lee's formulas."}, "notes": ["Our DFT code calculated the response to a field and the vibrations at Γ by perturbation theory in PBE, for the relaxed crystal."], "values": {"electronic_permittivity": 4.12, "static_permittivity": 18.4, "refractive_index": 2.03, "birefringence": 0.036, "lowest_optical_vibration_at_Γ_in_cm⁻¹": 123, "highest_vibration_at_Γ_without_the_longitudinal_shift_in_cm⁻¹": 694, "highest_vibration_at_Γ_with_the_longitudinal_shift_in_cm⁻¹": 720}, "structure": {"cell": {"a": 5.385, "b": 7.44, "c": 5.213}, "sites": [["Y", "4c", 0.0558, 0.25, 0.4866], ["Al", "4a", 0, 0, 0], ["O", "4c", 0.4758, 0.25, 0.5881], ["O", "8d", 0.2049, 0.5464, 0.7049]], "relaxed_in": "PBE", "starting_structure": "a calculated one from the Materials Project"}, "notes_on_the_results": {"notes": ["Electronic permittivity ε∞, with the ions held: 4.13 along a, 4.04 along b and 4.19 along c, with a mean of 4.12. Well below the gap and above the vibrations, the mean gives a refractive index of 2.030, and the birefringence is 0.036.", "Born charges in e, as means over directions: Y +3.87, Al +2.98, O1 −2.29 (principal values −2.57, −2.35 and −1.95), O2 −2.28 (principal values −2.47, −2.29 and −2.09).", "Static permittivity, with the ions free and the cell held: 17.5 along a, 18.2 along b and 19.4 along c, with a mean of 18.4. Of the 14.2 that the ions add to the mean, 3.10 comes from the vibration at 221 cm⁻¹ (kinetic energy 46% O, 41% Y and 13% Al), 3.03 from that at 210 cm⁻¹ (55% O and 36% Y) and 2.34 from that at 243 cm⁻¹ (45% Y, 39% O and 15% Al). The lowest vibration that adds 0.1 or more is at 154 cm⁻¹ (83% Y and 13% Al), and adds 0.17. The polar vibrations' mean frequency, weighted by what each adds and taken over inverse squares, is 255 cm⁻¹.", "Optical vibrations at Γ, without the longitudinal shift, run from 123 to 694 cm⁻¹, and number 57. The lowest one's kinetic energy is 88% Y, and the highest one's 100% O. With the field that a long polar wave brings, the highest frequency in any direction is 720 cm⁻¹, and that vibration's kinetic energy is 62% O and 34% Al."]}, "run_times": {"this_calculation": ["Our DFT code, PBE DFPT Γ-point phonons, permittivity and Born charges with their ground state (20 atoms, 54 k-points, 96-point k-mesh for the field's response in a reduced basis): 2.9 min on 16 vCPUs (Intel Xeon)."]}}